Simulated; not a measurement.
{"formula": "Na2SnO3", "space_group": "C2/m", "property": "effective masses", "method": {"name": "r²SCAN without spin–orbit coupling or phonons, as the bare bands' conductivity masses, averaged over each edge's carriers at 300 K", "program": "The DFT code and BoltzTraP2 26.3.1", "known_error": "We have no test on bands as narrow as its holes', whose masses depend strongly on the functional, and whose real carriers often hop as small polarons, while in our tests the electrons' masses of 12 semiconductors were 8% off HSE06's."}, "notes": ["A carrier's mass is the harmonic mean over directions.", "The distance to the next band is the least at one k-point, among the states within 0.1 eV of the edge.", "Coordinates of k are in the reciprocal axes of the conventional cell.", "The remaining notes are on the crystal's structure and ground state.", "The gap in r²SCAN is typically 20 to 30% too narrow, by our tests."], "caution": "Some of these results are doubtful; see the notes after them.", "structure": {"cell": {"a": 5.537, "b": 9.574, "c": 5.751, "beta": 109.08}, "sites": [["Na", "2a", 0, 0, 0], ["Na", "2d", 0, 0.5, 0.5], ["Na", "4g", 0, 0.3421, 0], ["Sn", "4h", 0, 0.1674, 0.5], ["O", "4i", 0.2038, 0, 0.7129], ["O", "8j", 0.2432, 0.1842, 0.2877]], "relaxed_in": "r²SCAN", "starting_structure": "a calculated one from the Materials Project"}, "values": {"electron_mass_mₑ": 0.36, "electron_masses_by_direction_mₑ": {"along a": 0.33, "along b": 0.34, "normal to the ab plane": 0.4}, "electron_density_of_states_mass_mₑ": 0.35, "effective_density_of_conduction_states_at_300_K_per_cm3": 5.2e+18, "conduction_bottom_at": "Γ", "distance_to_the_next_conduction_band_eV": 3.84, "hole_mass_mₑ": 10, "hole_masses_by_direction_mₑ": {"along a": 7.6, "along b": 12, "normal to the ab plane": 13}, "hole_density_of_states_mass_mₑ": 30, "effective_density_of_valence_states_at_300_K_per_cm3": 4.1e+21, "valence_top_at": "near k = (0.54, 0.54, −0.19)", "distance_to_the_next_valence_band_eV": 0.0}, "ground_state": {"method": "r²SCAN", "program": "dft", "energy_above_hull_meV_per_atom": 0, "magnetic_order": "none"}, "notes_on_the_results": {"notes": ["HSE06 puts the valence top near k = (0.29, 0, 0.31), so the holes' masses may differ from these."]}, "run_times": {"this_property": ["r²SCAN single point with band energies, 5 runs (12 atoms, 4×4×4 k-mesh): from 5 s (bands at 129 k-points) to 15 s (bands at 260 k-points) on 16 vCPUs (Intel Xeon), summing to 47 s.", "r²SCAN single point with band energies (12 atoms, 4×4×4 k-mesh, bands at 1 k-point): 8 s on 4 vCPUs (Intel Xeon).", "BoltzTraP2, band interpolation and Boltzmann transport (12 atoms, 9 bands, 652 irreducible k-points): 17 s on 4 vCPUs (AMD EPYC).", "Together these used 14 vCPU-minutes."]}}